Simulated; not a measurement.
{"formula": "CoNi5Ga6", "space_group": "Immm", "property": "magnetic ground state among collinear orders", "method": {"name": "r²SCAN", "program": "dft", "known_error": "On metals of V to Ni other than oxides and halides in our tests, it told rightly whether a magnet has a net moment or is an antiferromagnet in 82 of 96, made strong magnets' net moments 14% too large on average, and gave moments to 13 of 22 that have no magnetic order. Its competing phases and elements may have used any of our builds. Put on one zero, their energies agreed within 0.13 meV per atom in nine of ten, but about one magnetic run in fifty ended in another state."}, "notes": ["The moments are spins alone, and a site's is that within a sphere whose radius is about 0.4 of its atom's shortest bond.", "A label such as Ni1 counts that element's sites, in the structure's order.", "r²SCAN puts the magnetic metals Cr, Fe and Co too low in energy beside many of their compounds, so one that has been made can seem unstable, most of all where that element is among its competing phases.", "Plain r²SCAN's moments in the antiferromagnetic metals that we tested were about right where the measured ones are large, but 1 to 2 μB too high where those are about 2 μB or less. Plain r²SCAN also gives moments, small or large, to many metals that have no magnetic order."], "caution": "Some of these results are doubtful; see the notes after them.", "values": {"magnetic_order": "antiferromagnetic", "kind_of_order_is_decided_in_this_method": true, "net_moment_μB_per_formula_unit": 0.0, "site_moments_μB": {"Co": [1.27, -1.27], "Ni1": [0.18, -0.18], "Ni3": [0.14, -0.14]}, "list_of_orders": [{"order": "the ground state's order (spins opposed in none of the Co–Co pairs at 4.08 Å, none at 5.74 Å, none at 7.04 Å and all at 7.06 Å)", "energy_meV_per_magnetic_atom": -13.7}, {"order": "parallel spins", "energy_meV_per_magnetic_atom": 0}, {"order": "spins opposed in all of the Co–Co pairs at 4.08 Å, none at 5.74 Å, all at 7.04 Å and half at 7.06 Å", "energy_meV_per_magnetic_atom": 10.5}, {"order": "spins opposed in none of the Co–Co pairs at 4.08 Å, all at 5.74 Å, all at 7.04 Å and half at 7.06 Å", "energy_meV_per_magnetic_atom": 20}]}, "structure": {"cell": {"a": 4.085, "b": 5.723, "c": 12.252}, "sites": [["Co", "2a", 0, 0, 0], ["Ni", "2d", 0.5, 0, 0.5], ["Ni", "4i", 0, 0, 0.3312], ["Ni", "4j", 0.5, 0, 0.1651], ["Ga", "4h", 0, 0.2479, 0.5], ["Ga", "8l", 0, 0.2509, 0.1666]], "relaxed_in": "r²SCAN", "starting_structure": "a calculated one from the Alexandria database"}, "ground_state": {"method": "r²SCAN", "program": "dft", "energy_above_hull_meV_per_atom": 47}, "notes_on_the_results": {"notes": ["By their coarse meshes of k-points, the list's energies can be several meV off.", "The crystal's relaxation began in space group C2/m with 12 atoms in the primitive cell, and ended within 0.03 Å of the higher symmetry of space group Immm.", "Spins are parallel out to 7.03 Å, and opposed in all of the Co–Co pairs at 7.06 Å and in none at 8.17 Å. The spins form alternating (001) layers, 6.1 Å apart.", "This is the lowest state found from six collinear starts. The list's distances and energies, per Co, are from rougher runs with fewer k-points, on the structure relaxed from parallel spins. With the two compared states relaxed and with the full k-points, this state lies 6.1 meV per Co below parallel spins. The list leaves out further states, from +34 up."]}}